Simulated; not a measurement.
{"formula": "IrPdPt2", "space_group": "P4/mmm", "property": "magnetocrystalline anisotropy and orbital moments", "method": {"name": "r²SCAN with spin–orbit coupling, in the projected form, by second variation, summed by tetrahedra", "program": "dft", "known_error": "On 20 ferromagnetic metals in our tests, given their measured structures and orders, it had the measured easy direction for 16 and the anisotropy constant within a factor of two for 10, but another order can reverse its sign. r²SCAN has no unique form for spins that can tilt. On 60 random magnets with small cells, in the DFT code but with smearing, older PAW data and coarser k-meshes, the spin–orbit part in its multicollinear form, which we trust less, differed from the projected form's by a median of 21%, and had the other sign for 6. In the projected form, second variation came within 10% of self-consistent runs for 56 of the 58 of those that had both."}, "notes": ["With so heavy an element, second variation can be a third off a self-consistent result.", "The anisotropy is for 0 K, and includes the dipolar energy. We haven't tested the orbital moments against measurements.", "The remaining notes are on the crystal's structure and ground state.", "The magnetic orders were compared without spin–orbit coupling, which is strong on Ir, and can change which is lowest."], "caution": "The crystal's structure or ground state is in some doubt; see the notes after the results.", "structure": {"cell": {"a": 2.767, "c": 7.799}, "sites": [["Ir", "1a", 0, 0, 0], ["Pd", "1b", 0, 0, 0.5], ["Pt", "2h", 0.5, 0.5, 0.2427]], "relaxed_in": "r²SCAN", "starting_structure": "a calculated one from the Alexandria database"}, "values": {"anisotropy_constant_MJ_per_m3": -2.86, "anisotropy_energy_meV_per_magnetic_atom": -0.53, "easy_plane_at_right_angles_to": "c", "direction_is_clear_of_the_k_point_error": true, "field_that_turns_it_out_of_the_plane_T": 33, "spin_magnetisation_T": 0.22, "orbital_moments_μB": {"spins along c": {"Ir": 0.078, "Pd": 0.028, "Pt": 0.034}, "spins along [110]": {"Ir": 0.049, "Pd": -0.001, "Pt": 0.045}}}, "ground_state": {"method": "r²SCAN", "program": "dft", "energy_above_hull_meV_per_atom": 57, "magnetic_order": "ferromagnetic"}, "notes_on_the_results": {"notes": ["Spin–orbit coupling is added to the collinear state by second variation. In r²SCAN the spin moments within atomic spheres are Ir 0.49, Pd 0.20, Pt 0.23 μB. The magnetic atoms are taken to be those of Ir and Pd.", "The spins lie in the plane at right angles to c. Along c they cost 0.53 meV per magnetic atom more, so K = −2.86 MJ/m³, to within about 0.35 from the k-points and how they are summed.", "In meV per magnetic atom, the energy along [110] less that along c is made of −0.46 from spin–orbit coupling in second variation with smearing, −0.07 from removing the smearing and +0.00 from the dipolar fields between the atoms (without a sample's shape). Half the change in each element's spin–orbit energy is Ir +0.22, Pd +0.15, Pt −0.62. That splits what two elements cause together equally between them, and would add up to the first part if second order were exact. Here the shares add up to −0.25, which is far from it, so they are at best a rough guide to which element causes the anisotropy.", "Orbital moments are means over a site's atoms, projected on orthogonalised (Löwdin) atomic orbitals, in second variation, and positive where parallel to the atom's spin.", "As a magnet it has no easy axis, and so no magnetic hardness.", "The dipolar part is summed over the spin density of the run without spin–orbit coupling. It leaves out each atom's field on itself, taking an atom to be all the points that lie nearest to it.", "In its projected form, r²SCAN sees the spin density only along the direction that is being tested, so a tilt of the spins away from that direction has no exchange field.", "The moments in this calculation differ from the ground state's by up to 0.16 μB, so it may be in another electronic state, with another anisotropy.", "The finest k-mesh has 26,460 points. The directions' energies are summed on it by tetrahedra, which have no smearing but converge more slowly with the k-mesh. The density, the spin and orbital moments and the elements' shares have a Gaussian smearing of 0.1 eV. The PAW data and the cutoff, of 627 eV, are the defaults of the DFT code.", "The remaining notes are on the crystal's structure and ground state.", "DFT often gives a metal weak moments that the real one lacks, so this one's may not be real.", "Spin–orbit coupling takes the ground state's largest spin moment from 0.41 to 0.13 μB."]}, "run_times": {"this_property": ["r²SCAN single point (4 atoms, 980 k-points, spin-polarised): 34 s on 4 vCPUs (Intel Xeon).", "NumPy and SciPy, dipolar sum over the spin density: 3 s on 4 vCPUs (Intel Xeon).", "r²SCAN single point with force-theorem magnetic anisotropy, continued from the converged state, 2 runs (4 atoms, 980 k-points, spin-polarised): 4.0 min (7,840-point k-mesh for the non-self-consistent bands) and 7.7 min (26,460-point k-mesh for the non-self-consistent bands) on 4 vCPUs (Intel Xeon).", "Together these used 50 vCPU-minutes."]}}